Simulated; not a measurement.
{"formula": "Mn3GeBr8", "space_group": "R-3m", "property": "band gap", "method": {"name": "HSE06, without phonons or spin–orbit coupling", "program": "dft", "known_error": "We have no test on such magnets, and in our tests on 44 magnetic insulators of 3d metals HSE06 missed the measured gap by 0.7 eV on average."}, "notes": ["Whether the gap is direct is judged in the zone of the magnetic cell, which is twice as large as the crystal's primitive cell and folds its bands.", "Excitations within a partly filled d shell can absorb light far below this gap.", "The remaining notes are on the crystal's structure and ground state.", "r²SCAN+U+rVV10 can choose the wrong magnetic order, or give one to a crystal that really has none."], "structure": {"cell": {"a": 7.806, "c": 18.801}, "sites": [["Mn", "9d", 0.5, 0, 0.5], ["Ge", "3b", 0, 0, 0.5], ["Br", "6c", 0, 0, 0.2469], ["Br", "18h", 0.1615, 0.8385, 0.0848]], "relaxed_in": "r²SCAN+U+rVV10 (U = 1.7 eV on Mn)", "starting_structure": "a calculated one from the Alexandria database"}, "values": {"band_gap_eV": 3.79, "gap_type": "indirect", "least_direct_gap_eV": 3.92, "sizes_of_the_largest_moments_within_atomic_spheres_μB": {"Mn": 4.57}}, "ground_state": {"method": "r²SCAN+U+rVV10", "program": "dft", "energy_above_hull_meV_per_atom": 7, "band_gap_eV": 3.23, "magnetic_order": "antiferromagnetic"}, "notes_on_the_results": {"notes": ["The remaining notes are on the crystal's structure and ground state.", "The crystal's relaxation began in space group C2/m with 12 atoms in the primitive cell, and ended within 0.03 Å of the higher symmetry of space group R-3m."]}, "run_times": {"this_property": ["HSE06 single point with band energies (24 atoms, 15 k-points, bands at 7 k-points, spin-polarised): 91 s on 32 vCPUs (Intel Xeon)."]}}